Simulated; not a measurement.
{"formula": "V3FeRu4", "space_group": "R-3m", "property": "electric field gradients and quadrupole couplings", "method": {"name": "r²SCAN", "program": "dft", "known_error": "In our tests on 74 crystals, none a known magnet or with a U, 83 quadrupole couplings lay typically 10% from the measured ones, but small ones can be far off, and in four salts with nearly degenerate d orbitals Fe's Mössbauer splittings were mostly 1.6 to 3 times too large."}, "notes": ["The gradients are for atoms at rest. Vzz is the tensor's principal value of largest size. A coupling is the size of eQVzz/h, for the isotope's tabulated quadrupole moment Q (Stone, IAEA, INDC(NDS)-0833, 2021). A site's number counts its element's sites in the structure's order.", "The gradients are those of the magnetic state, whose order, uneven filling of the orbitals or slight distortion can give a site a gradient or an asymmetry that the structure's symmetry forbids. Where it makes a site's atoms differ, the largest is given. An NQR line leaves out the hyperfine field of that order, which would split it.", "The remaining notes are on the crystal's structure and ground state.", "r²SCAN can give a metal moments that are too large, or that the real one lacks, and can choose the wrong order."], "caution": "Some of these results are doubtful; see the notes after them.", "values": {"sites": {"V1": {"Vzz_1e21_V_per_m2": -0.25, "asymmetry": 0.0, "Vzz_axis": "along c (towards a neighbouring Ru)", "isotope": "51V", "quadrupole_coupling_size_MHz": 0.317, "highest_NQR_line_MHz": 0.068}, "V2": {"Vzz_1e21_V_per_m2": 0.12, "asymmetry": 0.0, "Vzz_axis": "along c (towards a neighbouring Ru)", "isotope": "51V", "quadrupole_coupling_size_MHz": 0.156, "highest_NQR_line_MHz": 0.033}, "Fe": {"Vzz_1e21_V_per_m2": 0.43, "asymmetry": 0.0}, "Ru1": {"Vzz_1e21_V_per_m2": 2.25, "asymmetry": 0.0, "isotope": "101Ru", "quadrupole_coupling_size_MHz": 25.0, "highest_NQR_line_MHz": 7.51}, "Ru2": {"Vzz_1e21_V_per_m2": -1.49, "asymmetry": 0.0, "isotope": "101Ru", "quadrupole_coupling_size_MHz": 16.6, "highest_NQR_line_MHz": 4.97}}}, "structure": {"cell": {"a": 4.22, "c": 20.703}, "sites": [["V", "3a", 0, 0, 0], ["V", "6c", 0, 0, 0.2457], ["Fe", "3b", 0, 0, 0.5], ["Ru", "6c", 0, 0, 0.122], ["Ru", "6c", 0, 0, 0.3722]], "relaxed_in": "r²SCAN", "starting_structure": "a calculated one from the Alexandria database"}, "ground_state": {"method": "r²SCAN", "program": "dft", "energy_above_hull_meV_per_atom": 0, "magnetic_order": "ferrimagnetic"}, "notes_on_the_results": {"notes": ["At V1, a coarser mesh of k-points changes the gradient by 6%.", "At V2, a coarser mesh of k-points changes the gradient by 10%.", "By Löwdin's projections, V1's d orbitals hold 3.79 electrons, and dxy + dx²−y² − (dxz + dyz)/2 − dz² is −0.02, with z along the axis of Vzz; V2's d orbitals hold 3.82 electrons, and dxy + dx²−y² − (dxz + dyz)/2 − dz² is 0.00, with z along the axis of Vzz. These counts move charge from anions to cations, so they compare only between sites with like neighbours, and to about 0.03 electron. A positive imbalance makes Vzz more positive, but uneven p orbitals, which aren't counted, often outweigh it.", "At Fe, Ru1 and Ru2, a coarser mesh of k-points may change the gradient by up to a quarter, or by 0.04 × 10²¹ V/m² where it is small."]}, "run_times": {"this_property": ["r²SCAN single point with electric field gradients, 2 runs (8 atoms, spin-polarised): 42 s (1,728 k-points) and 78 s (4,000 k-points) on 16 vCPUs (AMD EPYC).", "r²SCAN single point (8 atoms, 1,600 k-points, spin-polarised): 46 s on 16 vCPUs (AMD EPYC).", "Together these used 44 vCPU-minutes."]}}